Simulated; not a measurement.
{"formula": "Tl4GeS4", "space_group": "Cc", "property": "second-order optical susceptibility", "method": {"name": "r²SCAN perturbation theory to third order, for the electrons at low frequency with the ions held, on the structure from r²SCAN+rVV10", "program": "The DFT code, with our own scripts for the figures over directions", "known_error": "In our tests on 17 crystals with gaps over 1.5 eV in r²SCAN, a main entry was typically 15% from the one measured with infrared light and at worst 3 times it, in NaNO₂, and small entries were far rougher."}, "notes": ["The response has local fields but no excitons, and keeps r²SCAN's own gap, which is about 2.1 eV on its k-mesh, though a mesh can miss the band edges.", "d is half of χ⁽²⁾, in Voigt's notation with x along a, y along b and z normal to both. Symmetry, and Kleinman's at low frequency, gives the entries that aren't listed, and all change sign in the inverted crystal.", "A powder's d is Kurtz and Perry's root mean square over orientations, which ignores phase matching. The largest d is a size, without its sign.", "A direction in square brackets is a lattice vector's.", "The tests that give the known error had no compound of Tl.", "The values leave out spin–orbit coupling.", "The remaining notes are on the crystal's structure and ground state.", "The gap in r²SCAN+rVV10 is typically 20 to 30% too narrow, by our tests.", "With spin–orbit coupling a gap in r²SCAN+rVV10 is usually too narrow, so it needn't be nearer the real one than the gap without."], "structure": {"cell": {"a": 12.585, "b": 11.177, "c": 7.548, "beta": 112.21}, "sites": [["Tl", "4a", 0, 0.007, 0], ["Tl", "4a", 0.0919, 0.2939, 0.9849], ["Tl", "4a", 0.1627, 0.3714, 0.5048], ["Tl", "4a", 0.2978, 0.1136, 0.4102], ["Ge", "4a", 0.3719, 0.2121, 0.9559], ["S", "4a", 0.2009, 0.1444, 0.7662], ["S", "4a", 0.3459, 0.3602, 0.1311], ["S", "4a", 0.4582, 0.2812, 0.7704], ["S", "4a", 0.4701, 0.0606, 0.1367]], "relaxed_in": "r²SCAN+rVV10", "starting_structure": "a measured one from the Crystallography Open Database"}, "values": {"powder_d_pm_per_V": 12.8, "largest_d_with_pump_and_harmonic_polarised_alike_pm_per_V": 25.0, "light_polarised_for_that_d": "along [2 0 −1]", "d_pm_per_V": {"d11": 24.1, "d33": -9.57, "d32": 6.75, "d13": 4.19, "d31": -3.16, "d12": 1.38}, "refractive_indices_for_light_polarised": {"at θ = 30° from z and φ = 180° from x": 2.702, "at θ = 60° from z and φ = 0° from x": 2.778, "along b": 2.835}, "miller_ratio_pm_per_V": 0.043}, "ground_state": {"method": "r²SCAN+rVV10", "program": "dft", "energy_above_hull_meV_per_atom": 0, "magnetic_order": "none"}, "notes_on_the_results": {"notes": ["Miller's ratio is the powder's d over the cube of the mean linear susceptibility. The run bounds its own numerical error at 0.03 pm/V in an entry of d."]}, "run_times": {"this_property": ["r²SCAN DFPT Raman tensors and χ⁽²⁾ with their ground state (18 atoms, 3×3×3 k-mesh, 4×4×4 k-mesh for the density and further k-points of its own for the field's response): 12 min on 16 vCPUs (Intel Xeon)."]}}